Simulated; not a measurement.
{"formula": "Ru2ZnGa2", "space_group": "P4/mbm", "property": "relaxed structure and formation energy", "method": {"name": "r²SCAN", "program": "dft", "known_error": "On alloys and other crystals with few anions or none in our tests, it missed measured formation enthalpies by 0.05 eV per atom and volumes by 1.5% on average. Its competing phases and elements may have used any of our builds. Put on one zero, their energies agreed within 0.13 meV per atom in nine of ten, but about one magnetic run in fifty ended in another state."}, "notes": ["A learned potential took the relaxation's first steps, and DFT finished it. No distortion of lower symmetry was looked for, except any that an order of spins or orbitals brings, so the crystal may be unstable against one.", "The hull is built from a list of measured and predicted phases of these elements, in the same method. Most of those were relaxed by a learned potential and then loosely by DFT, which in a few left the potential's cell as it was.", "In our tests the cohesive energies of 22 transition metals missed by 0.4 eV per atom on average, and a compound carries its elements' errors in proportion.", "The formation energy is relative to hcp Ru, hcp Zn and α-Ga.", "Our list of phases has no other structure of this formula, so none was compared."], "caution": "Some of these results are doubtful; see the notes after them.", "values": {"formation_energy_eV_per_atom": -0.265, "energy_above_hull_meV_per_atom": 46, "cohesive_energy_eV_per_atom": 4.21, "band_gap_eV": 0.0, "states_at_fermi_level_per_eV_per_atom": 0.11, "unenhanced_sommerfeld_coefficient_mJ_per_K2_per_mol_of_atoms": 0.27, "density_g_per_cm3": 9.3, "volume_Å3_per_atom": 14.54, "magnetic_order": "none", "dimensions_of_bonding": 3, "is_polar": false, "nearest_neighbours_Å": {"Ru–Ga": 2.5, "Ru–Zn": 2.54}, "neighbours": {"Ru": "6 Ga (2 at 2.50 and 4 at 2.58 Å), 2 Zn at 2.54 Å and 1 Ru at 2.86 Å", "Zn": "4 Ru at 2.54 Å, 8 Ga at 3.03 Å and 2 Zn at 3.25 Å", "Ga": "6 Ru (2 at 2.50 and 4 at 2.58 Å), 1 Ga at 2.79 Å and 4 Zn at 3.03 Å"}, "lowest_mixture_of_other_formulas": [{"formula": "RuGa2", "space_group": "Fddd", "share_of_atoms": 0.6, "formation_energy_eV_per_atom": -0.439, "structure_is_from": "the Materials Project"}, {"formula": "RuZn3", "space_group": "I4/mmm", "share_of_atoms": 0.267, "formation_energy_eV_per_atom": -0.175, "structure_is_from": "the Materials Project"}, {"formula": "Ru", "share_of_atoms": 0.133}], "energy_above_that_mixture_meV_per_atom": 46}, "structure": {"cell": {"a": 6.688, "c": 3.25}, "sites": [["Ru", "4g", 0.1514, 0.6514, 0], ["Zn", "2a", 0, 0, 0], ["Ga", "4h", 0.3523, 0.8523, 0.5]], "relaxed_in": "r²SCAN", "before_relaxation": {"source": "a calculated one from the Alexandria database", "space_group": "P4/mbm", "cell": {"a": 6.767, "c": 3.275}, "sites": [["Ru", "4g", 0.1506, 0.6506, 0], ["Zn", "2a", 0, 0, 0], ["Ga", "4h", 0.3514, 0.8514, 0.5]]}}, "notes_on_the_results": {"notes": ["The states at the Fermi level are averaged over about 0.1 eV. Its bands overlap so little that this average may be what gives it most of them, so they and the Sommerfeld coefficient are only rough.", "No lower state came from starting with parallel spins.", "Any gap is under 0.05 eV, as the valence and conduction bands touch or nearly do. They are at most 0.01 eV apart.", "Its bands, in r²SCAN, touch or overlap only slightly, and that functional can close a real gap."]}, "run_times": {"relaxation_and_ground_state": ["The learned potential PET-MAD, first guess at the structure, which DFT may not use (10 atoms): 15 s on 4 vCPUs (AMD EPYC).", "r²SCAN single point, 5 runs (10 atoms): from 8 s (216 k-points, light settings) to 15 s (648 k-points) on 4 vCPUs (AMD EPYC), summing to 58 s.", "r²SCAN relaxation (10 atoms, 252 k-points, 5 steps): 15 s on 4 vCPUs (AMD EPYC).", "r²SCAN single point with band energies, 2 runs (10 atoms, 300 k-points): 9 s (bands at 170 k-points) and 13 s (bands at 482 k-points) on 16 vCPUs (AMD EPYC).", "r²SCAN single point with band energies (10 atoms, 300 k-points, bands at 18 k-points): 12 s on 4 vCPUs (AMD EPYC).", "Together these used 13 vCPU-minutes."]}}